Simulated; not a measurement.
{"formula": "C2H8CdCl2N4S2", "space_group": "Pmn2_1", "property": "refractive index and optical absorption", "method": {"name": "r²SCAN+rVV10 by independent particles, moved to HSE06's gap, without excitons, local fields, phonons or spin–orbit coupling", "program": "dft", "known_error": "In our tests on three crystals of molecules or rare-gas atoms the refractive index was 6 to 9% too high, partly because their relaxed cells are denser than the measured ones."}, "notes": ["Local fields, which are strong in a molecule or a molecular ion, would lower the index most along its bonds, and can halve the birefringence.", "The onsets rest on HSE06's gap, which is too narrow in such crystals, and leave out excitons, which lower a real edge and so take back much of that error, or reverse it. In our two tests, that gap lay 0.3 and 0.4 eV above the measured edge of absorption.", "The remaining notes are on the crystal's structure and ground state.", "In a crystal of molecules, the gap in r²SCAN+rVV10 was typically 35 to 45% narrower than by G₀W₀ in our tests."], "structure": {"cell": {"a": 13.219, "b": 5.758, "c": 6.183}, "sites": [["Cd", "2a", 0, 0.2391, -0.0136], ["C", "4b", 0.2382, 0.8385, 0.4241], ["N", "4b", 0.1412, 0.7806, 0.4353], ["N", "4b", 0.2374, 0.9387, 0.9324], ["H", "4b", 0.0879, 0.907, 0.4421], ["H", "4b", 0.1192, 0.6125, 0.4331], ["H", "4b", 0.1644, 0.8854, 0.922], ["H", "4b", 0.209, 0.1838, 0.4579], ["S", "4b", 0.1745, 0.3809, 0.8924], ["Cl", "2a", 0, 0.2654, 0.4057], ["Cl", "2a", 0, 0.8016, 0.9268]], "relaxed_in": "r²SCAN+rVV10", "starting_structure": "a measured one from the Crystallography Open Database"}, "values": {"refractive_index_at_long_wavelengths": 1.84, "electronic_permittivity": 3.4, "refractive_index_at_589_nm": 1.89, "refractive_index_at_589_nm_by_polarisation": {"along a": 1.99, "along b": 1.94, "along c": 1.72}, "birefringence_at_long_wavelengths": 0.251, "birefringence_at_589_nm": 0.276, "abbe_number": 27, "onset_of_direct_absorption_at_1_per_μm_eV": 4.91, "onset_above_band_gap_eV": 0.28, "onset_of_direct_absorption_at_10_per_μm_eV": 5.09, "direct_absorption_at_589_nm_per_μm": 0, "efficiency_of_an_ideal_solar_cell_0.5_μm_thick_by_direct_absorption_percent": 0.0}, "ground_state": {"method": "r²SCAN+rVV10", "program": "dft", "energy_above_hull_meV_per_atom": 72, "magnetic_order": "none"}, "notes_on_the_results": {"notes": ["Every transition is moved up by 0.77 eV, which makes the least direct gap 4.84 eV, as in HSE06. The band gap in HSE06 is 4.63 eV, and without phonons nothing is absorbed between the two.", "The transition across r²SCAN+rVV10's least direct gap, at Γ, is weak: its Kane energy 2|p|²/m is 0.35 eV, as a mean over polarisations (0.00 along a, 0.00 along b and 1.1 along c). The first transition at that point whose mean Kane energy is 1 eV or more lies 0.54 eV higher.", "Some polarisation reaches 1 per μm at 4.85 eV, and at 4.98 eV all of them do, a spread of 0.14 eV. By axis, it is first reached at 4.97 eV along a, 4.98 eV along b and 4.85 eV along c.", "Up to 12 eV, the mean ε₂, smoothed by 0.1 eV, has peaks of 4.3 at 6.1 eV, 3.7 at 10.1 eV and 3.6 at 10.8 eV.", "The remaining notes are on the crystal's structure and ground state.", "Its volume ends 6% smaller than in the measured structure from which it began. The calculation leaves out thermal and zero-point expansion."]}, "run_times": {"this_property": ["HSE06 single point with band energies (38 atoms, 18 k-points, bands at 6 k-points): 28 s on 16 vCPUs (AMD EPYC).", "r²SCAN+rVV10 single point with independent-particle optics (38 atoms, 48 k-points, 24-point k-mesh for the optics, 187 bands, k·p interpolation between the k-points): 85 s on 16 vCPUs (Intel Xeon).", "r²SCAN+rVV10 single point with independent-particle optics (38 atoms, 48 k-points, 1 k-point for the optics, 63 empty bands): 35 s on 16 vCPUs (Intel Xeon).", "Together these used 39 vCPU-minutes."]}}